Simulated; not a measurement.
{"formula": "Mg3Pd3Al", "space_group": "R-3m", "property": "optical response and colour of a metal", "method": {"name": "r²SCAN", "program": "dft", "known_error": "In our tests on 21 metals, its reflectance near 633 nm missed the measured one by 4 percentage points in the median, but by 19 to 28 in copper, TiN and AuAl₂, and in an earlier test by 38 in VN."}, "notes": ["The spectrum is that of independent particles, without local fields or spin–orbit coupling. The free electrons' damping isn't calculated, but taken as 0.1 eV. The transitions between bands are smeared by 0.1 eV, and their lifetimes, which would smooth peaks and dips, are left out.", "A reflectance is a flat surface's at normal incidence, and the colour is that of its mirror reflection in daylight. They and ε are means over polarisations. The film is free-standing and has that mean ε, and the sunlight is AM1.5G. The sphere is far smaller than the wavelength, and a value for a range is a mean over photon energy. The dip is the lowest clear local minimum from 390 to 750 nm, and its place is only rough.", "The lowest plasmon is taken as the first energy at which ε₁ rises through zero with an ε₂ under 2, or under 5 if that zero is sharp. The strongest peak of energy loss can lie far higher. Over 8 eV ε₁ often grazes zero, so the plasmon can be many eV wide, and another zero could have counted. Its energy hasn't been tested against measurement."], "values": {"unscreened_plasma_energy_of_free_electrons_eV": 5.56, "least_unscreened_plasma_energy_over_polarisations_eV": 5.39, "polarisation_of_plasmon_and_onset": "none, as they are those of the mean ε", "lowest_plasmon_eV": 13.6, "interband_onset_eV": null, "reflectance_percent": {"450 nm": 43, "550 nm": 74, "633 nm": 81, "650 nm": 81}, "permittivity_at_633_nm": {"ε1": -14, "ε2": 7.0}, "dip_in_reflectance": {"wavelength_nm": 430, "reflectance_percent": 37}, "interband_ε2": {"0.5 eV": 72, "0.75 eV": 63, "1 eV": 48, "1.25 eV": 25, "1.5 eV": 15, "2 eV": 6.2, "3 eV": 7.1, "5 eV": 4.4}, "plasmonic_quality_−ε1/ε2_at_633_nm": 2.1, "colour_CIELAB": {"L*": 89, "a*": -3, "b*": 26, "C*": 26}, "sunlight_absorbed_by_an_opaque_piece_percent": 25, "daylight_through_a_10_nm_film_percent": 50, "width_of_hyperbolic_range_eV": 0.0, "absorption_of_a_small_sphere_in_water_um2_per_um3": {"400 to 700 nm": 34, "700 to 1350 nm": 2.7}, "mean_interband_ε2_from_800_to_2500_nm": 45}, "structure": {"cell": {"a": 8.671, "c": 5.516}, "sites": [["Mg", "9d", 0.5, 0, 0.5], ["Pd", "9e", 0.5, 0, 0], ["Al", "3b", 0, 0, 0.5]], "relaxed_in": "r²SCAN", "starting_structure": "a calculated one from the Alexandria database"}, "ground_state": {"method": "r²SCAN", "program": "dft", "energy_above_hull_meV_per_atom": 78, "magnetic_order": "none"}, "notes_on_the_results": {"notes": ["The free electrons' plasma energy is 5.56 eV (5.4 across c and 5.9 along c). The mean ε₁ first rises through zero at 7.81 eV, but with an ε₂ of 2.1 that is too damped to count as a plasmon. With such a loss a zero counts only if its width is under a fifth of its energy, and this one's width is 5.74 eV. The lowest zero that is sharp, or has little loss, is the plasmon at 13.60 eV.", "Up to 8 eV, the mean ε₂ of the transitions between bands has a local peak of 7.6 at 3.1 eV. It is already over 1 at 0.3 eV, the lowest energy that is looked at, so no onset is given. A clear window, in which it stays under 1 just above the plasmon, is looked for only where the plasmon lies under 5 eV.", "At 633 nm, depending on the polarisation, it reflects 82% across c and 79% along c, a contrast of 2 points by the unrounded values.", "Between 0.5 and 5 eV, a small sphere of it in water absorbs with its most prominent peak at 2.62 eV, where its cross-section for each volume is 59 μm² per μm³ and ε is −2.9 + 4.5i for the polarisation that absorbs most. By 5 eV that cross-section has risen further, to 99. The sphere's plasmon needs ε₁ near −3.5 and a small ε₂.", "From 2.94 eV to 3.18 eV, ε₁ is negative for one polarisation and positive for another, and that is the widest of several such stretches. But to count as hyperbolic it has to be larger in size than ε₂ in both, and no such range is 0.05 eV wide. Within that stretch it comes nearest at 3.04 eV, where ε is −2.1 + 8.3i across c and 0.65 + 5.9i along c."]}, "run_times": {"this_property": ["r²SCAN single point with independent-particle optics (7 atoms, 8×8×8 k-mesh, 96 bands, k·p interpolation between the k-points): 65 s on 4 vCPUs (AMD EPYC)."]}}